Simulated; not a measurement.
{"formula": "Cs2LiIrCl6", "space_group": "P-3m1", "property": "band gap", "method": {"name": "HSE06, without phonons or spin–orbit coupling, but for the values that name the coupling", "program": "dft", "known_error": "We have no test on such crystals, and in our tests on nine compounds of Pd, Pt or Ir without moments, none an oxide, fluoride or chloride, HSE06 missed the measured gap by 0.3 eV on average, either way."}, "notes": ["If this gap lies between the filled and the empty d levels of Ir, excitations within that shell can absorb light far below it.", "The change that spin–orbit coupling makes to the gap is from HSE06 made self-consistent with it."], "structure": {"cell": {"a": 7.107, "c": 5.963}, "sites": [["Cs", "2d", "1/3", "2/3", 0.247], ["Li", "1a", 0, 0, 0], ["Ir", "1b", 0, 0, 0.5], ["Cl", "6i", 0.1565, 0.8435, 0.7301]], "relaxed_in": "r²SCAN+rVV10", "starting_structure": "a calculated one, made by putting other elements into a structure from the Materials Project or the Crystallography Open Database and relaxing it with the learned potential PET-OMat"}, "values": {"band_gap_eV": 3.56, "gap_type": "indirect, but nearly direct", "valence_top_at": "M", "conduction_bottom_at": "L", "least_direct_gap_eV": 3.59, "least_direct_gap_at": "L", "band_gap_with_spin_orbit_eV": 3.46, "gap_type_with_spin_orbit": "direct, or nearly so", "least_direct_gap_with_spin_orbit_eV": 3.46}, "ground_state": {"method": "r²SCAN+rVV10", "program": "dft", "energy_above_hull_meV_per_atom": 0, "band_gap_eV": 2.35, "band_gap_with_spin_orbit_eV": 2.23, "magnetic_order": "none"}, "run_times": {"this_property": ["HSE06 single point with band energies, 2 runs (10 atoms): 13 s (18 k-points, bands at 2 k-points) and 18 s (48 k-points, bands at 3 k-points) on 16 vCPUs (AMD EPYC).", "HSE06+SOC single point with band energies (10 atoms, 18 k-points, bands at 2 k-points): 71 s on 16 vCPUs (AMD EPYC).", "Together these used 27 vCPU-minutes."]}}